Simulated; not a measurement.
{"series": "Si on B in BAs", "what_changes": "the dopant's concentration, and with it the shape of its ordered array", "about": "These values are gathered from the members' own records, and the series may have further members that aren't given here. A pair of members is compared in the methods that have both. The methods disagree on it if two put it in opposite orders, each by more than any stated margin, and it's otherwise too close to tell if one is within that margin. Signs are counted likewise. A percentage is null where the mean size is within the margin. Agreement between methods doesn't show that they're right.", "quantities": [{"quantity": "free electrons for each dopant, with holes negative", "methods_and_checks": ["Plane-wave PAW calculations in VASP 6.6.1 (our patched build) of ordered supercells with the undoped lattice, on r²SCAN's structures (with rVV10 in a layered host), with no spin–orbit coupling. Our own script unfolds their bands onto the host's."], "members": [{"member": "1.56% of the B sites (5.7×10²⁰ cm⁻³)", "HSE06": 1.0, "r²SCAN": 1.0, "TASK": 1.0, "LAK": 1.0}, {"member": "3.12% of the B sites (1.1×10²¹ cm⁻³)", "HSE06": 1.0, "r²SCAN": 1.0, "TASK": 1.0, "LAK": 1.0}, {"member": "6.25% of the B sites (2.3×10²¹ cm⁻³)", "note": "In HSE06, r²SCAN, TASK and LAK its effect on the Fermi level is uncertain.", "HSE06": 1.0, "r²SCAN": 1.0, "TASK": 1.0, "LAK": 1.0}], "agreement": {"margin": 0.15, "all methods": {"on_each_member's_sign": {"agree": 3, "disagree": 0}, "on_each_pair's_order": {"agree": 0, "disagree": 0, "too_close_to_tell": 3}}, "r²SCAN against HSE06": {"on_each_member's_sign": {"agree": 3, "disagree": 0}, "on_each_pair's_order": {"agree": 0, "disagree": 0, "too_close_to_tell": 3}, "mean_difference": 0.0, "mean_absolute_difference_as_percent_of_the_mean_size": 0.0, "mean_absolute_difference_in_changes_between_members_as_percent_of_their_mean_size": null}, "TASK against HSE06": {"on_each_member's_sign": {"agree": 3, "disagree": 0}, "on_each_pair's_order": {"agree": 0, "disagree": 0, "too_close_to_tell": 3}, "mean_difference": 0.0, "mean_absolute_difference_as_percent_of_the_mean_size": 0.0, "mean_absolute_difference_in_changes_between_members_as_percent_of_their_mean_size": null}, "LAK against HSE06": {"on_each_member's_sign": {"agree": 3, "disagree": 0}, "on_each_pair's_order": {"agree": 0, "disagree": 0, "too_close_to_tell": 3}, "mean_difference": 0.0, "mean_absolute_difference_as_percent_of_the_mean_size": 0.0, "mean_absolute_difference_in_changes_between_members_as_percent_of_their_mean_size": null}}}, {"quantity": "the change in the gap between the host's band edges, at the undoped lattice, in eV", "methods_and_checks": ["Plane-wave PAW calculations in VASP 6.6.1 (our patched build) of ordered supercells with the undoped lattice, on r²SCAN's structures (with rVV10 in a layered host), with no spin–orbit coupling. Our own script unfolds their bands onto the host's. None of these functionals has the carriers' dynamical screening, which narrows a real doped crystal's gap, and only the hybrid has part of their exchange. The gap's narrowing by carriers missed our check: for Si in β-Ga₂O₃ and Zn in GaAs, HSE06 gave only about 12% of that inferred from measurements, and the meta-GGAs about 5%. For 11 isovalent dopants in tetrahedral hosts and In₂O₃, HSE06's change of gap, with the lattice free, always had the measured sign, and a median error of 0.02 eV, or 18% (15 to 34% in the meta-GGAs). It missed our check on the differences between one host's dopants. The array's shape matters. For 147 dopants in two shapes of cell, scaled to one concentration, r²SCAN's change of gap differed by a median of 0.012 eV (28% of it), and for one in ten by over 0.04 eV, or more than its own size. The edges are the host's own, at Γ and at 0.80 of the way from Γ to X, and each is the mean of any states that the dopant splits, at one k-point of the cell. Its own states, a split-off one or another valley may lie further into the gap."], "members": [{"member": "1.56% of the B sites (5.7×10²⁰ cm⁻³)", "HSE06": -0.061, "r²SCAN": -0.044, "TASK": -0.049, "LAK": -0.047}, {"member": "3.12% of the B sites (1.1×10²¹ cm⁻³)", "HSE06": -0.09, "r²SCAN": -0.066, "TASK": -0.076, "LAK": -0.072}, {"member": "6.25% of the B sites (2.3×10²¹ cm⁻³)", "note": "In HSE06, r²SCAN, TASK and LAK its effect on the Fermi level is uncertain.", "HSE06": -0.167, "r²SCAN": -0.113, "TASK": -0.13, "LAK": -0.122}], "agreement": {"margin": 0.01, "all methods": {"on_each_member's_sign": {"agree": 3, "disagree": 0}, "on_each_pair's_order": {"agree": 3, "disagree": 0}}, "r²SCAN against HSE06": {"on_each_member's_sign": {"agree": 3, "disagree": 0}, "on_each_pair's_order": {"agree": 3, "disagree": 0}, "mean_difference": 0.0317, "mean_absolute_difference_as_percent_of_the_mean_size": 29.9, "mean_absolute_difference_in_changes_between_members_as_percent_of_their_mean_size": 34.9}, "TASK against HSE06": {"on_each_member's_sign": {"agree": 3, "disagree": 0}, "on_each_pair's_order": {"agree": 3, "disagree": 0}, "mean_difference": 0.021, "mean_absolute_difference_as_percent_of_the_mean_size": 19.8, "mean_absolute_difference_in_changes_between_members_as_percent_of_their_mean_size": 23.6}, "LAK against HSE06": {"on_each_member's_sign": {"agree": 3, "disagree": 0}, "on_each_pair's_order": {"agree": 3, "disagree": 0}, "mean_difference": 0.0257, "mean_absolute_difference_as_percent_of_the_mean_size": 24.2, "mean_absolute_difference_in_changes_between_members_as_percent_of_their_mean_size": 29.2}}}, {"quantity": "the change in the gap once the lattice is free, in eV", "methods_and_checks": ["Plane-wave PAW calculations in VASP 6.6.1 (our patched build) of ordered supercells with the undoped lattice, on r²SCAN's structures (with rVV10 in a layered host), with no spin–orbit coupling. Our own script unfolds their bands onto the host's. None of these functionals has the carriers' dynamical screening, which narrows a real doped crystal's gap, and only the hybrid has part of their exchange. The gap's narrowing by carriers missed our check: for Si in β-Ga₂O₃ and Zn in GaAs, HSE06 gave only about 12% of that inferred from measurements, and the meta-GGAs about 5%. For 11 isovalent dopants in tetrahedral hosts and In₂O₃, HSE06's change of gap, with the lattice free, always had the measured sign, and a median error of 0.02 eV, or 18% (15 to 34% in the meta-GGAs). It missed our check on the differences between one host's dopants. The array's shape matters. For 147 dopants in two shapes of cell, scaled to one concentration, r²SCAN's change of gap differed by a median of 0.012 eV (28% of it), and for one in ten by over 0.04 eV, or more than its own size. The edges are the host's own, at Γ and at 0.80 of the way from Γ to X, and each is the mean of any states that the dopant splits, at one k-point of the cell. Its own states, a split-off one or another valley may lie further into the gap. To that is added the undoped host's change of gap, in r²SCAN, under the strain that would free the doped cell."], "members": [{"member": "1.56% of the B sites (5.7×10²⁰ cm⁻³)", "HSE06": -0.053, "r²SCAN": -0.036, "TASK": -0.041, "LAK": -0.04}, {"member": "3.12% of the B sites (1.1×10²¹ cm⁻³)", "HSE06": -0.075, "r²SCAN": -0.051, "TASK": -0.06, "LAK": -0.056}, {"member": "6.25% of the B sites (2.3×10²¹ cm⁻³)", "note": "In HSE06, r²SCAN, TASK and LAK its effect on the Fermi level is uncertain.", "HSE06": -0.136, "r²SCAN": -0.082, "TASK": -0.099, "LAK": -0.091}], "agreement": {"margin": 0.01, "all methods": {"on_each_member's_sign": {"agree": 3, "disagree": 0}, "on_each_pair's_order": {"agree": 3, "disagree": 0}}, "r²SCAN against HSE06": {"on_each_member's_sign": {"agree": 3, "disagree": 0}, "on_each_pair's_order": {"agree": 3, "disagree": 0}, "mean_difference": 0.0317, "mean_absolute_difference_as_percent_of_the_mean_size": 36.0, "mean_absolute_difference_in_changes_between_members_as_percent_of_their_mean_size": 44.6}, "TASK against HSE06": {"on_each_member's_sign": {"agree": 3, "disagree": 0}, "on_each_pair's_order": {"agree": 3, "disagree": 0}, "mean_difference": 0.0213, "mean_absolute_difference_as_percent_of_the_mean_size": 24.2, "mean_absolute_difference_in_changes_between_members_as_percent_of_their_mean_size": 30.1}, "LAK against HSE06": {"on_each_member's_sign": {"agree": 3, "disagree": 0}, "on_each_pair's_order": {"agree": 3, "disagree": 0}, "mean_difference": 0.0257, "mean_absolute_difference_as_percent_of_the_mean_size": 29.2, "mean_absolute_difference_in_changes_between_members_as_percent_of_their_mean_size": 38.6}}}, {"quantity": "the Fermi level's depth into the conduction band, in eV", "methods_and_checks": ["Plane-wave PAW calculations in VASP 6.6.1 (our patched build) of ordered supercells with the undoped lattice, on r²SCAN's structures (with rVV10 in a layered host), with no spin–orbit coupling. Our own script unfolds their bands onto the host's. The rise of the absorption edge, or of the Fermi level over the valence edge, missed our check: for 10 donors in oxides and GaN, HSE06's was always above the measured one, by a median of 0.24 eV, or 82%, and the meta-GGAs' by 0.23 to 0.29 eV. It had the right order in 39 of the 41 pairs of one lab's samples that differ by over 0.05 eV. Between two shapes of cell, for 120 donors and acceptors in r²SCAN, the dopant's effect on the Fermi level differed by a median of 0.006 eV (2% of its depth), and for one in ten by over 0.04 eV (9%). Its effect on the mass differed by under 4% of the mass for nine in ten."], "members": [{"member": "1.56% of the B sites (5.7×10²⁰ cm⁻³)", "HSE06": 0.198, "r²SCAN": 0.192, "TASK": 0.198, "LAK": 0.185}, {"member": "3.12% of the B sites (1.1×10²¹ cm⁻³)", "HSE06": 0.298, "r²SCAN": 0.293, "TASK": 0.305, "LAK": 0.283}, {"member": "6.25% of the B sites (2.3×10²¹ cm⁻³)", "note": "In HSE06, r²SCAN, TASK and LAK its effect on the Fermi level is uncertain.", "HSE06": 0.46, "r²SCAN": 0.443, "TASK": 0.468, "LAK": 0.437}], "agreement": {"margin": 0.03, "all methods": {"on_each_member's_sign": {"agree": 3, "disagree": 0}, "on_each_pair's_order": {"agree": 3, "disagree": 0}}, "r²SCAN against HSE06": {"on_each_member's_sign": {"agree": 3, "disagree": 0}, "on_each_pair's_order": {"agree": 3, "disagree": 0}, "mean_difference": -0.00933, "mean_absolute_difference_as_percent_of_the_mean_size": 2.9, "mean_absolute_difference_in_changes_between_members_as_percent_of_their_mean_size": 4.6}, "TASK against HSE06": {"on_each_member's_sign": {"agree": 3, "disagree": 0}, "on_each_pair's_order": {"agree": 3, "disagree": 0}, "mean_difference": 0.005, "mean_absolute_difference_as_percent_of_the_mean_size": 1.6, "mean_absolute_difference_in_changes_between_members_as_percent_of_their_mean_size": 3.1}, "LAK against HSE06": {"on_each_member's_sign": {"agree": 3, "disagree": 0}, "on_each_pair's_order": {"agree": 3, "disagree": 0}, "mean_difference": -0.017, "mean_absolute_difference_as_percent_of_the_mean_size": 5.3, "mean_absolute_difference_in_changes_between_members_as_percent_of_their_mean_size": 3.8}}}, {"quantity": "the electrons' optical mass, in free electron masses", "methods_and_checks": ["Plane-wave PAW calculations in VASP 6.6.1 (our patched build) of ordered supercells with the undoped lattice, on r²SCAN's structures (with rVV10 in a layered host), with no spin–orbit coupling. Our own script unfolds their bands onto the host's. The masses missed our check against measured plasma energies: for 10 pairs of host and dopant, HSE06's median error was 32%, and the meta-GGAs' 19 to 34%. In HSE06, Mo in In₂O₃ got no mass, and counts as a miss. P in Ge was within 1%, Sn in In₂O₃ about 10% too light, C in GaAs 45% too heavy, and Nb in SrTiO₃ 65% too light. Two labs' masses for Al in ZnO themselves differ by a factor of 1.8. Between two shapes of cell, for 120 donors and acceptors in r²SCAN, the dopant's effect on the Fermi level differed by a median of 0.006 eV (2% of its depth), and for one in ten by over 0.04 eV (9%). Its effect on the mass differed by under 4% of the mass for nine in ten."], "members": [{"member": "1.56% of the B sites (5.7×10²⁰ cm⁻³)", "HSE06": 0.325, "r²SCAN": 0.332, "TASK": 0.314, "LAK": 0.339}, {"member": "3.12% of the B sites (1.1×10²¹ cm⁻³)", "HSE06": 0.369, "r²SCAN": 0.377, "TASK": 0.352, "LAK": 0.383}, {"member": "6.25% of the B sites (2.3×10²¹ cm⁻³)", "note": "In HSE06, r²SCAN, TASK and LAK its effect on the Fermi level is uncertain.", "HSE06": 0.387, "r²SCAN": 0.405, "TASK": 0.389, "LAK": 0.421}], "agreement": {"margin": 0.03, "all methods": {"on_each_member's_sign": {"agree": 3, "disagree": 0}, "on_each_pair's_order": {"agree": 2, "disagree": 0, "too_close_to_tell": 1}}, "r²SCAN against HSE06": {"on_each_member's_sign": {"agree": 3, "disagree": 0}, "on_each_pair's_order": {"agree": 2, "disagree": 0, "too_close_to_tell": 1}, "mean_difference": 0.011, "mean_absolute_difference_as_percent_of_the_mean_size": 3.1, "mean_absolute_difference_in_changes_between_members_as_percent_of_their_mean_size": 17.7}, "TASK against HSE06": {"on_each_member's_sign": {"agree": 3, "disagree": 0}, "on_each_pair's_order": {"agree": 2, "disagree": 0, "too_close_to_tell": 1}, "mean_difference": -0.00867, "mean_absolute_difference_as_percent_of_the_mean_size": 2.8, "mean_absolute_difference_in_changes_between_members_as_percent_of_their_mean_size": 30.6}, "LAK against HSE06": {"on_each_member's_sign": {"agree": 3, "disagree": 0}, "on_each_pair's_order": {"agree": 2, "disagree": 0, "too_close_to_tell": 1}, "mean_difference": 0.0207, "mean_absolute_difference_as_percent_of_the_mean_size": 5.7, "mean_absolute_difference_in_changes_between_members_as_percent_of_their_mean_size": 32.3}}}, {"quantity": "the electrons' optical mass over that of the undoped host's rigid bands with as many, less one, in %", "methods_and_checks": ["Plane-wave PAW calculations in VASP 6.6.1 (our patched build) of ordered supercells with the undoped lattice, on r²SCAN's structures (with rVV10 in a layered host), with no spin–orbit coupling. Our own script unfolds their bands onto the host's. Between two shapes of cell, for 120 donors and acceptors in r²SCAN, the dopant's effect on the Fermi level differed by a median of 0.006 eV (2% of its depth), and for one in ten by over 0.04 eV (9%). Its effect on the mass differed by under 4% of the mass for nine in ten."], "members": [{"member": "1.56% of the B sites (5.7×10²⁰ cm⁻³)", "HSE06": 1.0, "r²SCAN": 1.0, "TASK": 1.0, "LAK": 2.0}, {"member": "3.12% of the B sites (1.1×10²¹ cm⁻³)", "HSE06": 1.0, "r²SCAN": 2.0, "TASK": 2.0, "LAK": 2.0}, {"member": "6.25% of the B sites (2.3×10²¹ cm⁻³)", "note": "In HSE06, r²SCAN, TASK and LAK its effect on the Fermi level is uncertain.", "HSE06": -1.0, "r²SCAN": 1.0, "TASK": 1.0, "LAK": 1.0}], "agreement": {"margin": 8.0, "all methods": {"on_each_member's_sign": {"agree": 0, "disagree": 0, "too_close_to_tell": 3}, "on_each_pair's_order": {"agree": 0, "disagree": 0, "too_close_to_tell": 3}}, "r²SCAN against HSE06": {"on_each_member's_sign": {"agree": 0, "disagree": 0, "too_close_to_tell": 3}, "on_each_pair's_order": {"agree": 0, "disagree": 0, "too_close_to_tell": 3}, "mean_difference": 1.0, "mean_absolute_difference_as_percent_of_the_mean_size": null, "mean_absolute_difference_in_changes_between_members_as_percent_of_their_mean_size": null}, "TASK against HSE06": {"on_each_member's_sign": {"agree": 0, "disagree": 0, "too_close_to_tell": 3}, "on_each_pair's_order": {"agree": 0, "disagree": 0, "too_close_to_tell": 3}, "mean_difference": 1.0, "mean_absolute_difference_as_percent_of_the_mean_size": null, "mean_absolute_difference_in_changes_between_members_as_percent_of_their_mean_size": null}, "LAK against HSE06": {"on_each_member's_sign": {"agree": 0, "disagree": 0, "too_close_to_tell": 3}, "on_each_pair's_order": {"agree": 0, "disagree": 0, "too_close_to_tell": 3}, "mean_difference": 1.33, "mean_absolute_difference_as_percent_of_the_mean_size": null, "mean_absolute_difference_in_changes_between_members_as_percent_of_their_mean_size": null}}}, {"quantity": "the lattice's mean linear strain over the dopants' density, in Å³", "methods_and_checks": ["r²SCAN in VASP 6.6.1 (our patched build): the stress of an ordered supercell, relaxed at the undoped lattice, over the host's stiffness. Against measured lattices, for 17 dopants in Si, Ge, diamond, GaAs, GaSb and two oxides, the median error in the strain over the dopants' density was 0.25 Å³, or 9%, with every sign right, which passed our check. In those oxides, Nb's in SrTiO₃ was 1% too large, and Sn's in In₂O₃ 37% too small. It has no layered host."], "members": [{"member": "1.56% of the B sites (5.7×10²⁰ cm⁻³)", "r²SCAN": 4.36}, {"member": "3.12% of the B sites (1.1×10²¹ cm⁻³)", "r²SCAN": 4.36}, {"member": "6.25% of the B sites (2.3×10²¹ cm⁻³)", "note": "In HSE06, r²SCAN, TASK and LAK its effect on the Fermi level is uncertain.", "r²SCAN": 4.36}]}]}